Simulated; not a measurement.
{"film": "amorphous In–Ga oxide (In:Ga = 1:5)", "defect": "an oxygen vacancy", "method": "Plane-wave PAW DFT in VASP 6.6.1, with the potentials In_d, Ga_d_GW, Zn, O and H, at 450 eV, in a periodic amorphous cell of about 72 metal atoms, made self-consistent at the one k-point (¼, ¼, ¼). Each run begins with a rough one in PBEsol, which in a charged cell gives a BRMIX warning, as it starts from neutral atoms. Every run is a single point at a structure that r²SCAN relaxed in our DFT code, in a cell that a learned potential had quenched. A defect's structure is a minimum from a search about one site. It needn't be the lowest there, nor its charge the stable one. The cell has one defect for about 100 O, and a uniform background cancels any charge. Its O are matched to the perfect film's by the least movement, which also names any vacant site, and a distance from the defect is from the nearest of that site and its H. The O K edge is the absorption of X-rays by one O's 1s electron, in the dipole approximation, as the mean of three polarisations. The cell is made self-consistent, without spin, with a whole 1s electron or half of one taken from that O and from the cell, in the meta-GGA r²SCAN or LAK. With that density held, the empty levels are found at four special k-points. A line's energy is its level, plus the cost in total energy of the whole hole in the same functional, plus one constant for each method, which puts crystalline ZnO's highest peak at 537.6 eV, the median of seven published spectra, which span 1.1 eV. Lines are Gaussians, 1 eV wide at half height, and there are no vibrations or excitations of a second electron. Everything is for 528 to 548 eV. The edge is where the cross-section first reaches 0.25 Mb, the mean energy is weighted by it, and a peak is a maximum that stands out by 3% of the highest. An initial-state shift is the depth of r²SCAN's 1s level with no hole, less the mean in the perfect cell. For that, the levels of the half of the atoms that lie furthest from the defect are aligned with the perfect cell's. The O is the hydroxyl's, or at a vacancy the one within 4 Å whose level the vacancy changes most, up or down. It's compared with the O at the same site of the perfect film. A film's spectrum would be the mean over all its O. The initial-state shifts aren't corrected for the charged defect's periodic images or background. In, Ga and Zn count as bonded to O within 2.65, 2.35 and 2.5 Å, and to H within 2.45, 2.2 and 2.25, and H to O within 1.3.", "film's_making": "The film is modelled by 8 cubic, periodic and stoichiometric cells of 180 atoms, with no surface and no hydrogen of their own. A learned potential cooled each from a melt, at 10 K/ps from 1,900 to 700 K, at no pressure. r²SCAN relaxed the cells to zero pressure, though a cube keeps a shear stress of about 1 GPa, and aged them: it put a vacancy (neutral, and +2) or a proton at each O, or a hydride beside each metal atom, relaxed, undid that and relaxed again, and kept any form that was over 0.04 eV lower with no O–O or metal–metal bond. A wider search can still find lower ones. A sputtered or ALD film isn't made so, and its structure may differ.", "known_errors": "At three sites in r²SCAN with a whole hole, a 3×3×3 mesh in place of the four k-points changed the cross-section by 1% on average, and moved the edge and peaks by at most 0.1 eV, though a faint peak can come or go. No larger cell was tried, and no second code has repeated a spectrum.", "lab_check": "Six measured peaks of crystalline β-Ga₂O₃, In₂O₃ and Mg(OH)₂ were compared with our nearest ones. On the scale that we had fixed beforehand, from the highest peaks of ZnO and MgO, r²SCAN's with a whole hole were 1.0 eV off on average, or 30% of the peaks' spacing, which misses our bar of 15%. That matched different peaks of MgO, so after seeing the spectra we set the scale here on ZnO alone. On it the miss is 0.5 eV (15%) with a whole hole in either functional, which is no fresh test. Half a hole does as well on the oxides, but gives no separate first peak in the hydroxide. The heights weren't checked, and we found no measured spectrum of a film like these or of a defect.", "series": "O K edges: oxygen vacancies in amorphous In–Ga oxide (In:Ga = 1:5)", "cell": {"name": "cell 8, site 99", "atoms_with_no_defect": "In12 Ga60 O108", "side_Å": 12.98, "film's_density_g/cm³": 5.5}, "charge": "+2", "metals_about_the_vacant_site_in_the_perfect_film": "Ga3", "atoms_within_4_Å_of_the_defect_or_described_below,_by_their_numbers_in_this_cell,_xyz_in_Å": "the vacant site: 0.00 0.00 0.00; O 74: 1.18 0.99 -0.42; Ga 66: 0.65 -0.32 -1.63; O 91: -1.18 -0.16 -1.88; Ga 12: -1.70 1.28 -0.75; O 111: 0.38 0.03 2.30; Ga 41: 1.63 1.03 1.40; Ga 59: -0.40 -1.63 1.90; O 102: 1.20 -2.04 -1.36; O 141: -2.10 -1.44 1.13; O 73: -1.75 2.18 0.96; O 165: -0.86 2.58 -1.73; O 117: 0.29 -3.08 1.04; O 89: 0.91 2.73 1.67; In 5: 1.04 3.20 -0.88; O 108: 1.57 0.18 -3.16; O 116: -3.54 1.10 -0.58; Ga 19: 0.40 -3.70 -0.82; Ga 69: -2.70 -2.73 -0.12; Ga 70: -0.81 2.90 2.44; O 176: 3.44 -1.31 1.30", "O": "atom 91", "is": "the most changed O within 4 Å", "neighbours_(and_how_many_O_each_metal_has)": "Ga at 1.85 Å (4 O), Ga at 1.91 Å (4 O), Ga at 1.96 Å (4 O)", "from_the_defect_Å": 2.23, "in_the_perfect_film": "Ga at 1.84 Å (4 O), Ga at 1.84 Å (4 O), Ga at 2.08 Å (5 O)", "moved_from_there_Å": 0.37, "initial-state_shift_in_r²SCAN_eV": 1.14, "of_which_the_change_from_the_perfect_film_eV": 1.21, "absorption_in_the_perfect_film": {"cross-section_in_Mb_at_every_0.5_eV_from_528_eV": {"r²SCAN, whole hole": "0.00 0.00 0.00 0.00 0.00 0.00 0.00 0.02 0.07 0.17 0.39 0.71 0.99 1.21 1.16 0.99 0.93 0.92 0.82 0.81 0.86 0.84 0.78 0.69 0.57 0.47 0.41 0.41 0.41 0.39 0.40 0.42 0.39 0.39 0.43 0.43 0.38 0.35 0.31 0.28 0.28", "r²SCAN, half a hole": "0.00 0.00 0.00 0.00 0.00 0.00 0.01 0.03 0.07 0.17 0.30 0.46 0.69 0.92 1.08 1.11 1.07 1.02 0.96 1.04 1.10 1.06 1.03 0.95 0.80 0.68 0.63 0.58 0.53 0.51 0.51 0.48 0.46 0.51 0.55 0.51 0.47 0.40 0.35 0.33 0.32", "LAK, whole hole": "0.00 0.00 0.00 0.00 0.00 0.00 0.01 0.03 0.08 0.18 0.41 0.72 0.99 1.18 1.13 1.01 0.97 0.87 0.73 0.76 0.83 0.79 0.73 0.65 0.56 0.46 0.41 0.41 0.41 0.39 0.40 0.41 0.38 0.37 0.42 0.42 0.38 0.34 0.30 0.28 0.27"}, "peaks_in_eV_(and_Mb)": {"r²SCAN, whole hole": "534.7 (1.23), 538.0 (0.86), 545.2 (0.44)", "r²SCAN, half a hole": "535.3 (1.12), 537.9 (1.10), 544.9 (0.55)", "LAK, whole hole": "534.6 (1.19), 538.0 (0.83), 545.2 (0.43)"}, "edge_eV": {"r²SCAN, whole hole": 532.73, "r²SCAN, half a hole": 532.82, "LAK, whole hole": 532.69}, "mean_energy_eV": {"r²SCAN, whole hole": 538.73, "r²SCAN, half a hole": 539.22, "LAK, whole hole": 538.7}}, "absorption_with_the_defect": {"cross-section_in_Mb_at_every_0.5_eV_from_528_eV": {"r²SCAN, whole hole": "0.00 0.00 0.00 0.00 0.00 0.00 0.00 0.02 0.12 0.19 0.26 0.66 1.32 1.51 1.26 1.01 0.83 0.79 0.76 0.68 0.68 0.72 0.72 0.73 0.75 0.69 0.56 0.44 0.38 0.35 0.33 0.32 0.32 0.30 0.29 0.30 0.35 0.38 0.35 0.35 0.36", "r²SCAN, half a hole": "0.00 0.00 0.00 0.00 0.00 0.00 0.00 0.03 0.09 0.17 0.26 0.47 0.78 1.13 1.37 1.22 1.09 1.07 0.95 0.82 0.86 0.93 0.93 0.95 0.97 0.91 0.75 0.61 0.55 0.48 0.44 0.42 0.41 0.37 0.36 0.39 0.42 0.41 0.41 0.41 0.38", "LAK, whole hole": "0.00 0.00 0.00 0.00 0.00 0.00 0.00 0.04 0.14 0.17 0.29 0.78 1.37 1.39 1.12 0.94 0.84 0.82 0.75 0.65 0.63 0.68 0.69 0.71 0.72 0.66 0.53 0.42 0.37 0.34 0.31 0.32 0.32 0.31 0.29 0.30 0.34 0.37 0.34 0.33 0.34"}, "peaks_in_eV_(and_Mb)": {"r²SCAN, whole hole": "534.4 (1.53), 539.9 (0.75)", "r²SCAN, half a hole": "535.0 (1.37), 539.9 (0.97), 546.0 (0.42)", "LAK, whole hole": "534.2 (1.46), 539.9 (0.73)"}, "edge_eV": {"r²SCAN, whole hole": 532.98, "r²SCAN, half a hole": 532.96, "LAK, whole hole": 532.93}, "mean_energy_eV": {"r²SCAN, whole hole": 538.58, "r²SCAN, half a hole": 539.05, "LAK, whole hole": 538.53}}, "change_from_the_perfect_film_eV": {"edge": {"r²SCAN, whole hole": 0.24, "r²SCAN, half a hole": 0.14, "LAK, whole hole": 0.23}, "mean energy": {"r²SCAN, whole hole": -0.15, "r²SCAN, half a hole": -0.17, "LAK, whole hole": -0.17}}, "run_times": ["r²SCAN ground state, with core levels and field gradients, in VASP, 2 runs (179 to 180 atoms): 706 to 735 s each on 16 vCPUs (AMD EPYC, Intel Xeon).", "r²SCAN single point with a core hole, and its absorption at that density, in VASP, 2 runs (179 to 180 atoms): 2,264 to 2,819 s each on 16 vCPUs (Intel Xeon).", "r²SCAN single point with half a core hole, and its absorption at that density, in VASP, 2 runs (179 to 180 atoms): 2,437 to 2,971 s each on 16 vCPUs (AMD EPYC).", "LAK single point with a core hole, and its absorption at that density, in VASP, 2 runs (179 to 180 atoms): 3,012 to 3,238 s each on 16 vCPUs (AMD EPYC, Intel Xeon).", "LAK ground state, with core levels and field gradients, in VASP, 2 runs (179 to 180 atoms): 814 to 1,049 s each on 16 vCPUs (AMD EPYC, Intel Xeon)."]}